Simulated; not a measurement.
{"formula": "Ti4CN", "space_group": "P2/m", "property": "magnetic ground state among collinear orders", "method": {"name": "r²SCAN", "program": "dft", "known_error": "On metals with no moment on V to Ni or in an f shell in our tests, it told rightly whether a magnet has a net moment or is an antiferromagnet in 4 of 7, gave moments to 7 of 18 that have no magnetic order, and made weak magnets' moments several times too large. Its competing phases and elements may have used one too. Put on one zero, their energies agreed within 0.13 meV per atom in nine of ten, but about one magnetic run in fifty ended in another state."}, "notes": ["The moments are spins alone, and a site's is that within a sphere whose radius is about 0.4 of its atom's shortest bond.", "A label such as Ti1 counts that element's sites, in the structure's order.", "The polarisation is averaged over about 0.1 eV."], "caution": "Some of these results are doubtful; see the notes after them.", "structure": {"cell": {"a": 4.839, "b": 3.024, "c": 5.241, "beta": 90.22}, "sites": [["Ti", "2m", 0.2389, 0, 0.3363], ["Ti", "2n", 0.2425, 0.5, 0.8317], ["C", "1a", 0, 0, 0], ["N", "1f", 0, 0.5, 0.5]], "relaxed_in": "r²SCAN", "starting_structure": "a calculated one from the Alexandria database"}, "values": {"magnetic_order": "ferromagnetic", "kind_of_order_is_decided_in_this_method": false, "net_moment_μB_per_formula_unit": 1.05, "magnetisation_T": 0.16, "site_moments_μB": {"Ti1": 0.12, "Ti2": 0.12}, "spin_polarisation_at_fermi_level_percent": 32, "list_of_orders": [{"order": "parallel spins", "energy_meV_per_magnetic_atom": 0}, {"order": "no moments", "energy_meV_per_magnetic_atom": 7.7}]}, "ground_state": {"method": "r²SCAN", "program": "dft", "energy_above_hull_meV_per_atom": 42}, "notes_on_the_results": {"notes": ["By their coarse meshes of k-points, the list's energies can be several meV off.", "Another structure of this formula, one from Alexandria in space group P2_1/c, lies 42 meV per atom below the crystal.", "The magnetic order is undecided, since the lowest states are too close to rank with confidence. One of them has no moments, and the values are for another. The pairs that N bridges at over 140° are Ti–N–Ti at 4.18 Å (180°). DFT often gives a metal weak moments that the real one lacks, so this one's may not be real.", "No state is clearly lower than this one, of those found from seven collinear starts. The list's distances and energies, per Ti, are from rougher runs with fewer k-points, on the structure relaxed from parallel spins. With the two compared states relaxed and with the full k-points, the best other state lies within 0.1 meV per Ti of it. One rougher run, whose opposed spins are slight within the atomic spheres, ended 3.8 meV per Ti above parallel spins, and isn't counted among the other states."]}}